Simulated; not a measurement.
{"formula": "CrW3O12", "space_group": "P1", "property": "orbital make-up of the electronic states", "method": {"name": "r²SCAN, with Löwdin's projections of the states", "program": "our DFT code", "known_error": "In our tests on 61 crystals, our DFT code and VASP agreed within 0.05 eV on a centre and 1 point on a share nine times in ten, but another choice of orbitals often changes a share by 10 to 60% of itself, and typically moves a centre by 0.1 eV, or by 0.3 for an early metal's d and 0.7 for a metal's p."}, "notes": ["Our DFT code projects the states on free atoms' orbitals, made orthogonal by Löwdin's method, and our own script averages over energy, so counts and shares are approximate.", "A shell's centre is the mean energy of the middle 80% of its filled states, over all its element's atoms, and its marks are the means around their 10% and 90% points. Its count includes its share of the bonds, so a formally empty shell has one too.", "What a shell has below the lowest energy that is counted, as in the 2s bands of N, O and F, is left out, so its count can be short.", "Energies are from the valence-band top, and states are counted down to −12 eV. A shell may have gaps between its marks, so its centre is a mean and needn't be a level. Weight in a distant band can pull a mark far out, and the centre too.", "The shares of the highest filled and the lowest empty state are means over any states that are degenerate with them. Those within 0.3 eV can differ, since a flatter band nearby can outweigh that state.", "The rest of the states lies in shells that aren't named, such as most elements' outer s, or in no orbital, as between the atoms. Most metals' empty p shells aren't projected on, so their neighbours' counts and shares take in part of that weight.", "These states are calculated without spin–orbit coupling, which would split W 5d.", "The remaining notes are on the crystal's structure and ground state.", "The gap in r²SCAN is typically 20 to 30% too narrow, by our tests."], "values": {"filled_shells": {"Cr 3d": {"electrons_per_atom": 3.8, "centre_eV": -4.14, "lower_mark_eV": -5.7, "upper_mark_eV": -2.3}, "W 5d": {"electrons_per_atom": 3.0, "centre_eV": -4.17, "lower_mark_eV": -6.1, "upper_mark_eV": -2.2}, "O 2p": {"electrons_per_atom": 4.7, "centre_eV": -2.6, "lower_mark_eV": -5.4, "upper_mark_eV": -0.5}}, "shares_within_0.3_eV_of_the_valence_band_top_percent": {"O 2p": 98, "W 5d": 1, "the rest": 1}, "shares_within_0.3_eV_of_the_conduction_band_bottom_percent": {"Cr 3d": 50, "O 2p": 36, "W 5d": 8, "the rest": 5}, "shares_of_the_highest_filled_state_percent": {"O 2p": 99, "W 5d": 1, "the rest": 1}, "shares_of_the_lowest_empty_state_percent": {"Cr 3d": 54, "O 2p": 33, "W 5d": 7, "the rest": 6}}, "structure": {"cell": {"a": 5.226, "b": 5.381, "c": 7.284, "alpha": 88.44, "beta": 89.94, "gamma": 90.11}, "sites": [["Cr", "1a", 0, 0, 0], ["W", "1a", 0.0127, 0.1208, 0.4999], ["W", "1a", 0.4882, 0.5011, 0.03], ["W", "1a", 0.4954, 0.623, 0.5312], ["O", "1a", 0.0766, 0.0767, 0.2668], ["O", "1a", 0.2016, 0.3456, 0.9892], ["O", "1a", 0.2163, 0.8072, 0.5711], ["O", "1a", 0.2714, 0.8592, 0.9802], ["O", "1a", 0.2862, 0.3048, 0.5644], ["O", "1a", 0.4299, 0.5905, 0.2765], ["O", "1a", 0.5778, 0.5771, 0.7829], ["O", "1a", 0.7022, 0.2602, 0.0708], ["O", "1a", 0.7228, 0.8685, 0.4945], ["O", "1a", 0.783, 0.3665, 0.4892], ["O", "1a", 0.8049, 0.7802, 0.064], ["O", "1a", 0.9179, 0.0669, 0.7876]], "relaxed_in": "r²SCAN", "starting_structure": "a calculated one from the Alexandria database"}, "ground_state": {"method": "r²SCAN", "program": "our DFT code", "energy_above_hull_meV_per_atom": 60, "magnetic_order": "none"}, "run_times": {"this_property": ["Our DFT code, r²SCAN single point with density of states (16 atoms, 100 k-points, 968-point k-mesh for the density of states): 83 s on 16 vCPUs (AMD EPYC)."]}}